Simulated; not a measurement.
{"formula": "W3MoSe2S6", "space_group": "P3m1", "property": "electronic permittivity and Born charges", "method": {"name": "HSE06 perturbation theory, with the ions held, on the structure from r²SCAN+rVV10", "program": "dft", "known_error": "In our tests of HSE06 on 19 crystals without moments, the electronic permittivity was typically 2% from the measured one, and at worst 35% too low."}, "notes": ["The indices and the reflectance, at normal incidence, hold well below the gap and above the vibrations, and the polarisability is by Clausius and Mossotti's relation. A single permittivity is a mean over directions, and the single index and the reflectance follow from the mean electronic permittivity. The principal indices are listed lowest first, and the birefringence is their spread.", "Tensors have x along a and y in the plane of a and b, and a Born tensor is that of the atom at its site's listed position, with a row for each direction of the field. An element's sites are numbered in the structure's order.", "The structure's stability wasn't tested in HSE06.", "The values leave out spin–orbit coupling.", "The remaining notes are on the crystal's structure and ground state.", "With spin–orbit coupling a gap in r²SCAN+rVV10 is usually too narrow, so it needn't be nearer the real one than the gap without."], "caution": "Some of these results are doubtful; see the notes after them.", "structure": {"cell": {"a": 3.202, "c": 25.288}, "sites": [["W", "1a", 0, 0, 0], ["W", "1a", 0, 0, 0.4993], ["W", "1b", "1/3", "2/3", 0.7454], ["Mo", "1b", "1/3", "2/3", 0.2539], ["Se", "1b", "1/3", "2/3", 0.0673], ["Se", "1b", "1/3", "2/3", 0.9327], ["S", "1a", 0, 0, 0.1927], ["S", "1a", 0, 0, 0.315], ["S", "1a", 0, 0, 0.684], ["S", "1a", 0, 0, 0.8068], ["S", "1b", "1/3", "2/3", 0.438], ["S", "1b", "1/3", "2/3", 0.5607]], "relaxed_in": "r²SCAN+rVV10", "starting_structure": "a calculated one from the Alexandria database"}, "values": {"electronic_permittivity": 10.9, "refractive_index": 3.3, "principal_refractive_indices": [2.345, 3.686, 3.686], "birefringence": 1.342, "reflectance_below_the_gap": 0.286, "electronic_polarisability_Å3_per_formula_unit": 41.1, "electronic_permittivity_tensor": [[13.6, 0, 0], [0, 13.6, 0], [0, 0, 5.5]], "born_charges_e": [{"site": "W1", "mean": -1.02, "tensor": [[-1.3, 0, 0], [0, -1.3, 0], [0, 0, -0.47]]}, {"site": "W2", "mean": -0.44, "tensor": [[-0.49, 0, 0], [0, -0.49, 0], [0, 0, -0.35]]}, {"site": "W3", "mean": -0.44, "tensor": [[-0.49, 0, 0], [0, -0.49, 0], [0, 0, -0.35]]}, {"site": "Mo", "mean": -0.81, "tensor": [[-0.97, 0, 0], [0, -0.97, 0], [0, 0, -0.5]]}, {"site": "Se1", "mean": 0.5, "tensor": [[0.65, 0, 0], [0, 0.65, 0], [0, 0, 0.2]]}, {"site": "Se2", "mean": 0.5, "tensor": [[0.64, 0, 0], [0, 0.64, 0], [0, 0, 0.22]]}, {"site": "S1", "mean": 0.42, "tensor": [[0.48, 0, 0], [0, 0.48, 0], [0, 0, 0.29]]}, {"site": "S2", "mean": 0.41, "tensor": [[0.49, 0, 0], [0, 0.49, 0], [0, 0, 0.25]]}, {"site": "S3", "mean": 0.22, "tensor": [[0.25, 0, 0], [0, 0.25, 0], [0, 0, 0.17]]}, {"site": "S4", "mean": 0.23, "tensor": [[0.25, 0, 0], [0, 0.25, 0], [0, 0, 0.2]]}, {"site": "S5", "mean": 0.22, "tensor": [[0.25, 0, 0], [0, 0.25, 0], [0, 0, 0.16]]}, {"site": "S6", "mean": 0.22, "tensor": [[0.25, 0, 0], [0, 0.25, 0], [0, 0, 0.17]]}]}, "ground_state": {"method": "r²SCAN+rVV10", "program": "dft", "energy_above_hull_meV_per_atom": 26, "magnetic_order": "none"}, "notes_on_the_results": {"notes": ["Those differ slightly, which adds to the error of any difference between the runs, and can by itself fail a check.", "The field's k-mesh was a little too coarse. So HSE06's response is corrected by two thirds of the change that r²SCAN shows from that mesh to a converged one, since HSE06's electronic permittivity changed by about that share in our tests. Uncorrected, the mean electronic permittivity is 10.79.", "Where the gap without exact exchange is narrow or closed, as it is here, HSE06's electronic permittivity can be far off.", "The remaining notes are on the crystal's structure and ground state.", "At its size, the gap in r²SCAN+rVV10 is typically 20 to 40% too narrow, by our tests, and can be under half the real one."]}, "run_times": {"this_property": ["HSE06 single point (12 atoms, 49 k-points): 11 s on 16 vCPUs (AMD EPYC).", "HSE06 DFPT permittivity and Born charges with their ground state (12 atoms, 49 k-points): 7.2 min on 32 vCPUs (Intel Xeon).", "r²SCAN DFPT permittivity and Born charges with their ground state (12 atoms, 49 k-points): 17 s on 16 vCPUs (AMD EPYC).", "r²SCAN DFPT permittivity and Born charges with their ground state (12 atoms, 144 k-points, further k-points of its own for the field's response): 23 s on 16 vCPUs (AMD EPYC).", "Together these used 4.1 vCPU-hours."]}}